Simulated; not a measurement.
{"title": "Diffusion of Mg through NbB₂, by Nb vacancies", "series": ["Guests in NbB₂, on the Nb site", "Mg in conducting borides, oxides and phosphides, on a metal's site"], "method": "Plane-wave PAW DFT in our DFT code, in a neutral periodic cell of the ideal crystal, of fixed size, at 0 K, with no zero-point energy or spin–orbit coupling. The learned potential PET-OMat-S 1.0 proposed starting structures, and gives none of the values. r²SCAN relaxed them with quicker settings: a 2×2×2 k-mesh, a smearing of 0.2 eV, coarser grids, larger cores for a host's late metals, and plane waves that fade out around 390 eV. r²SCAN's energies are single points at those structures, on a 6×6×5 mesh (interpolated from a coarser one) with that cutoff at 390 eV and a search for lower electronic and magnetic states, and are extrapolated from a smearing of 0.1 eV to none. PBEsol, RPBE and optB86b-vdW gave single points on the coarse mesh, with spin only where r²SCAN has moments and with those structures stretched to each one's own lattice, and take r²SCAN's correction for the mesh.", "search": "The potential found 7 forms and tried 48 paths between them. r²SCAN then made 8 relaxations, screened the saddles that could matter by single points, and made 4 climbing-image elastic bands, from bent starts. No saddle's vibrations were calculated. The search allows one vacancy, within 5.6 Å of the guest, and at most one host atom on a wrong site, so it leaves out clusters of vacancies. This is diffusion through the perfect lattice, while in a real film grain boundaries are often much faster.", "definitions": "The migration barrier is the highest saddle of the lowest path found on which the guest can travel without end, over the defect's lowest form. The pair has to travel as a whole, so the vacancy must also get round the guest, or leave it and come back. A binding energy is positive where the two attract. The activation energies are the highest saddle over the lone guest on its site, with and without the cost of making the vacancy, and hold at low temperature while few guests are paired. But where a vacancy costs less than the binding energy, most guests on these sites are paired in equilibrium, so the one with equilibrium vacancies counts from the pair, and equals the migration barrier. Clusters aren't allowed for. A guest that prefers another sort of site has to pay that difference too. A removed host atom joins its own pure element (body-centred cubic Nb; α-rhombohedral B), so energies for different sites aren't for one equilibrium. A relaxation volume is by how much the defect would swell the crystal at a fixed shape (which the bulk modulus also assumes), and directions are on the conventional cell's three axes.", "known_errors": "Against measurements, the main method's activation energies with equilibrium vacancies, taken at a pure element's chemical potential or midway between the two and not at these records' narrower limits, were 51% off on average (2.25 eV, and at worst 101% too high, for Mo in MoSi₂) for 10 cases in TiC, ZrC, NbC, NiAl, MoSi₂, TiSi₂, CoSi₂ and TiN, and 9 were too high. That misses our mark for the values. The other functionals erred alike. The cell's size and the search's limits explain a part. The rest, which wasn't tested, is probably that real samples are off stoichiometry, and diffuse by clusters of defects or along boundaries. So diffusion in a real film may be many decades faster. The barrier wasn't checked apart from the other terms. In tests, a final mesh 1.6 times as dense moved 9 barriers by 0.01 eV on average (0.4% of their size, and 0.03 eV at most), and 21 vacancies' formation energies by 0.03 eV on average (1.4% of their size, and 0.13 eV at most). Cells of twice the size moved 14 barriers by 0.09 eV on average (3.0% of their size, and 0.39 eV at most), and 12 vacancies' formation energies by 0.07 eV on average (2.3% of their size, and 0.29 eV at most). VASP in our DFT code's place moved 7 barriers by 0.01 eV on average (0.3% of their size, and 0.02 eV at most), and 4 vacancies' formation energies by 0.01 eV on average (0.3% of their size, and 0.02 eV at most). The search can miss a lower path or form. Of 53 routes that a test searched again, twice as hard and with other potentials, 4 ended with a saddle or a resting form over 0.1 eV lower, and 2 with one that much higher, by up to 23% of the barrier. Binding energies are less sure in proportion. The denser mesh moved 7 of them by 0.03 eV on average (9% of their size, and 0.06 eV at most), and the larger cells moved 10 by 0.04 eV (10%, and 0.14 eV at most).", "host": {"name": "NbB₂", "structure": "AlB₂ type", "space_group": "P6/mmm (191)", "r²SCAN lattice constants, Å": [3.102, 3.102, 3.324], "r²SCAN bulk modulus, GPa": 297, "supercell": "192 sites, at least 12.41 Å from their images", "formation energy, eV per atom": {"r²SCAN": -0.75, "PBEsol": -0.79, "RPBE": -0.71, "optB86b-vdW": -0.74}, "r²SCAN mean Bader charges, e": {"Nb": 1.42, "B": -0.71}}, "values": {"migration barrier, eV": {"r²SCAN": 6.23, "PBEsol": 6.52, "RPBE": 6.08, "optB86b-vdW": 6.19}, "vacancy's formation energy, eV": {"against pure Nb": {"r²SCAN": 1.35, "PBEsol": 1.87, "RPBE": 1.36, "optB86b-vdW": 1.57}}, "binding energy of the lowest pair, eV": {"r²SCAN": 0.04, "PBEsol": 0.03, "RPBE": 0.03, "optB86b-vdW": 0.03}, "activation energy at a fixed concentration of vacancies, eV": {"r²SCAN": 6.19, "PBEsol": 6.49, "RPBE": 6.05, "optB86b-vdW": 6.16}, "r²SCAN binding energy of a pair 5.37 Å apart, eV": 0.04, "the path's highest hop that moves the guest": {"in which": "the guest moves 2.95 Å", "its top over the lowest pair, eV": {"r²SCAN": 2.84, "PBEsol": 2.89, "RPBE": 2.71, "optB86b-vdW": 2.76}}, "directions": "That barrier is for travel within the (0 0 1) plane or any equivalent. A vacancy that goes further than 5.6 Å from the guest wasn't tried, and might open more directions at that barrier.", "migration barrier in all three dimensions (an upper bound), eV": {"r²SCAN": 8.55, "PBEsol": 8.88, "RPBE": 8.23, "optB86b-vdW": 8.53}, "agreement": "r²SCAN, PBEsol, RPBE and optB86b-vdW put the migration barrier from 6.08 to 6.52 eV, a spread of 7% of r²SCAN's value."}, "rates": {"about": "Each is log₁₀ of a rate in s⁻¹, as ν exp(−E/kT) with that functional's energy. ν is 5.9 THz, the frequency in a sine-shaped well of the limiting hop's r²SCAN height, length and mass. That leaves out the entropy and the number of equivalent hops, which can add two or more decades, and an error of 0.1 eV is 0.75 decades at 400 °C.", "one pair's passages over the highest saddle": {"100 °C": {"r²SCAN": -71.4, "PBEsol": -75.4, "RPBE": -69.4, "optB86b-vdW": -70.9}, "400 °C": {"r²SCAN": -33.9, "PBEsol": -36.1, "RPBE": -32.8, "optB86b-vdW": -33.6}, "800 °C": {"r²SCAN": -16.5, "PBEsol": -17.9, "RPBE": -15.8, "optB86b-vdW": -16.3}}}, "the lowest form, in r²SCAN": {"form": "The guest is on a site of Nb, 0.01 Å from its centre. Empty site: Nb (5.4 Å from the guest).", "guest's nearest atoms' distances, Å": {"B": [2.43, 2.43, 2.43, 2.43, 2.43, 2.43, 2.43, 2.43, 2.43, 2.43, 2.43, 2.43], "Nb": [3.1, 3.1, 3.1, 3.1, 3.11, 3.11]}, "guest's Bader charge, e": 1.69, "guest's Bader volume, Å³": 4.5, "guest's moment, μB": 0.0, "relaxation volume, Å³": -5.1, "atoms around the guest (x y z from it, Å)": "B 1.54 -0.89 1.66; B 1.54 -0.89 -1.66; B -1.54 -0.88 -1.66; B -1.54 -0.89 1.66; B 1.54 0.90 1.65; B 1.54 0.90 -1.65; B -1.54 0.90 -1.65; B -1.54 0.90 1.65; B 0.00 1.79 1.65; B 0.00 1.79 -1.65; B 0.00 -1.79 1.65; B 0.00 -1.79 -1.65; Nb 3.10 0.01 0.00; Nb 1.54 -2.69 0.00; Nb -1.54 -2.69 0.00; Nb -3.10 0.01 0.00; Nb 1.55 2.69 0.00; Nb -1.56 2.69 0.00; Nb 0.00 0.00 3.35; Nb 0.00 0.00 -3.35"}, "the highest saddle, in r²SCAN": {"on a hop in which": "an atom of Nb moves 3.07 Å", "that atom's nearest atoms' distances, Å": {"B": [2.13, 2.13, 2.16, 2.16], "Nb": [2.68]}, "guest's nearest atoms' distances, Å": {"B": [2.39, 2.39, 2.4, 2.4, 2.43, 2.43, 2.44, 2.44, 2.48, 2.48, 2.48, 2.48], "Nb": [3.06, 3.06]}, "guest's Bader charge, e": 1.69, "guest's Bader volume, Å³": 4.6, "guest's moment, μB": 0.0, "relaxation volume, Å³": 2.5, "atoms around the guest (x y z from it, Å)": "B -1.51 -0.84 -1.66; B -1.51 -0.84 1.66; B 0.00 -1.75 -1.65; B 0.00 -1.75 1.65; B -1.50 0.95 -1.66; B -1.50 0.95 1.66; B 1.57 -0.82 -1.67; B 1.57 -0.82 1.67; B 0.04 1.85 -1.65; B 0.04 1.85 1.65; B 1.57 0.96 -1.66; B 1.57 0.96 1.66; Nb 1.68 -2.56 0.00; Nb -3.06 0.08 0.00; Nb -1.51 2.76 0.00; Nb 3.15 0.10 0.00; Nb 1.59 2.76 0.00; Nb 0.03 0.09 -3.38; Nb 0.04 0.09 3.38"}, "path": {"about": "Energies here are r²SCAN's with the quicker settings, over form A, which is the lowest with the final ones. These hops can be repeated without end, and each round advances the guest by 1.55 Å along [1 0 0] on average.", "forms": {"A": {"energy, eV": 0.0, "form": "The guest is on a site of Nb, 0.01 Å from its centre. Empty site: Nb (5.4 Å from the guest)."}, "B": {"energy, eV": 0.35, "form": "The guest is on a site of Nb, 0.08 Å from its centre. Empty site: Nb (3.0 Å from the guest)."}}, "hops": [{"from": "A", "to": "B", "in which": "an atom of Nb moves 3.07 Å", "top, eV": 6.24}, {"from": "B", "to": "B", "in which": "the guest moves 2.95 Å", "top, eV": 2.82}, {"from": "B", "to": "A", "in which": "an atom of Nb moves 3.07 Å", "top, eV": 6.24}]}, "notes_on_the_results": {"doubts": ["In r²SCAN this ideal crystal would gain by forming vacancies at any chemical potentials, so a real one probably differs from it, and nothing is given for an equilibrium."]}, "run_times": ["r²SCAN relaxation of the perfect supercell, in our DFT code (192 atoms): 84 s on 16 vCPUs (AMD EPYC).", "r²SCAN single points at the full cutoff, on the fine mesh with a search for lower electronic states, and on the coarse mesh, in our DFT code, 2 runs (191 to 192 atoms): 730 to 821 s each on 16 vCPUs (AMD EPYC).", "single points in PBEsol, RPBE, optB86b-vdW, in our DFT code, 2 runs (191 to 192 atoms): 158 to 238 s each on 8 vCPUs (AMD EPYC).", "relaxations of a reference crystal or molecule in each functional, in our DFT code, 8 runs (1 to 36 atoms): 5 to 49 s each on 8 vCPUs (AMD EPYC).", "a search for forms and paths with the learned potential PET-OMat-S 1.0, which only proposes structures (191 atoms): 1,075 s on 8 vCPUs (Intel Xeon).", "a stretch of the search for the lowest path, which is many r²SCAN relaxations and elastic bands, in our DFT code (191 atoms): 128 s on one H100.", "r²SCAN single points at the full cutoff, on the fine mesh with a search for lower electronic states, and on the coarse mesh, in our DFT code, 7 runs (191 to 192 atoms): 31 to 53 s each on one H100.", "single points in PBEsol, RPBE, optB86b-vdW, in our DFT code, 2 runs (191 to 192 atoms): 11 to 77 s each on one H100.", "a search for single sites' forms with the learned potential PET-OMat-S 1.0, which only proposes structures, 2 runs (191 to 192 atoms): 113 to 722 s each on 4 vCPUs (AMD EPYC).", "r²SCAN relaxations of one site, in our DFT code, 2 runs (191 to 192 atoms): 99 to 166 s each on 8 vCPUs (AMD EPYC, AMD EPYC 9755)."]}